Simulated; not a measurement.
{"formula": "BaTb2S4", "space_group": "Pnma", "property": "point defect", "of": {"defect": "interstitial Tb"}, "method": {"name": "r²SCAN+rVV10 supercell at one k-point, searched from several starting structures in PBEsol, corrected for its size, and set against HSE06's band edges, with the 4f electrons of Tb held in the core, as many as Tb³⁺ has", "program": "VASP 6.6.1, with our DFT code for the band edges and the permittivity, and pydefect 0.10.1 for the correction", "known_error": "This sort of defect wasn't checked systematically, but donors' levels deeper than 0.1 eV were 0.4 eV from measured ones on average, and anion vacancies' 0.6 eV; any level at which the 4f shell of Tb gains or loses an electron is missing, and so is any charge that needs one; formation energies were 0.5 eV off for Schottky and Frenkel pairs, nearly all in halides, and a like calculation of neutral oxygen vacancies was 0.8 eV off."}, "notes": ["Charges from +3 to −1 were calculated, in a supercell of 84 atoms whose images lie 12.1 Å apart. There, at one mean-value k-point, away from Γ, VASP relaxed 14 defect structures with PBEsol, and then, with r²SCAN+rVV10, the best at each charge that the defect held. A relaxation stops, often at its first step in the second functional, once it is predicted to gain under 4 meV more in the first or 8 meV in the second, and that gain is counted. One that runs out of steps may have up to 50 meV left. The size correction (after Kumagai and Oba) uses a static permittivity of 13.7 to 15.5 by axis.", "Only its likeliest places were calculated, so a lower one may have been missed. Only the nearest neighbours are listed, so longer bonds may be left out. HSE06 often makes so wide a gap too narrow, by a few tenths of an eV or, in the widest, by over 2 eV, so levels may lie further from one edge or both than is given, and one just inside the true gap may be missed. The edges' error also passes into the formation energies of charged states, and of those with a shallow or localised carrier.", "The remaining notes are on the crystal's structure and ground state.", "Tb is calculated as trivalent, with its 4f electrons held in the core, so their moment and levels are left out. Its PAW file is pslibrary's, regenerated with an added f projector that was set by agreement with VASP.", "The gap in r²SCAN+rVV10 is usually too narrow, but the 4f levels that are left out, above all Pr's and Tb's, can really lie inside a wide gap, and make the real one narrower still."], "caution": "Some of these results are doubtful; see the notes after them.", "structure": {"cell": {"a": 12.22, "b": 4.044, "c": 14.525}, "sites": [["Ba", "4c", 0.2432, 0.25, 0.1614], ["Tb", "4c", 0.0697, 0.25, 0.392], ["Tb", "4c", 0.0781, 0.25, 0.8979], ["S", "4c", 0.0808, 0.25, 0.5781], ["S", "4c", 0.2916, 0.25, 0.8345], ["S", "4c", 0.3737, 0.25, 0.5229], ["S", "4c", 0.4791, 0.25, 0.2827]], "relaxed_in": "r²SCAN+rVV10", "starting_structure": "a calculated one from the Materials Project"}, "values": {"host_band_gap_eV": 2.58, "stable_charges": [3, 2], "further_charges_may_be_stable": true, "transition_levels": [{"charges": "+3/+2", "above_valence_band_eV": null, "below_conduction_band_eV": null}], "formation_energy_with_fermi_level_at_valence_band_top_eV": {"+3": -3.4, "+2": null}, "formation_energy_with_fermi_level_in_mid_gap_eV": 0.47, "growth_for_these_energies": {"favours_the_defect": "most", "chemical_potentials_from_elements_at_0_K_eV": {"Tb": -1.42}, "in_equilibrium_with": ["solid BaS from the Materials Project", "solid TbS from the Materials Project"]}, "opposite_growth": {"chemical_potentials_from_elements_at_0_K_eV": {"Tb": -6.12}, "in_equilibrium_with": ["solid BaS₃ from the Materials Project", "solid TbS₂ from the Materials Project"], "adds_to_formation_energy_eV": 4.7}, "unpaired_electrons_outside_4f_shells": {"+3": 0, "+2": 1}}, "ground_state": {"method": "r²SCAN+rVV10", "program": "our DFT code", "energy_above_hull_meV_per_atom": 0, "magnetic_order_without_4f_moments": "none"}, "notes_on_the_results": {"notes": ["Aligned by the mean electrostatic potential, HSE06's valence-band top lies 0.36 eV below r²SCAN+rVV10's, and its conduction-band bottom 0.18 eV above r²SCAN+rVV10's, whose gap is 2.04 eV with the supercell's settings. The 4f electrons of Tb are held in the core, so any band edge, level or trapping that they would bring is left out. Unless it is said below, a deep level stays put while those edges move, so its depth changes by that edge's shift.", "It isn't known whether the defect can turn negative.", "At a charge of +3, it has 5 S at 2.51 to 2.71 Å. At a charge of +2 the defect has the localised electron. 35% of its orbital is on one Tb, with 21% in all on two more Tb nearby. The first Tb's 6 bonds to S, of 2.51 to 3.69 Å, change by between −0.04 and +0.03 Å. Farther out, two Tb at 3.36 to 3.85 Å move most, by 0.09 Å.", "From its element at 0 K, whatever else that would form, it costs 1.42 eV less.", "The following capture's numbers are only for information, and aren't settled, since the energy of one of its two charges isn't. At a charge of +2 the defect can capture a hole from the valence-band top, which frees 1.90 eV. The atoms then move, by 2.3 amu^½ Å in mass-weighted distance, and give 0.31 eV to phonons, so the emission peaks at 1.60 eV. Of that relaxation, 0.15 eV is the correction for the cell's size, mostly for the ions' polarisation beyond it. The motion and its forces are only those within the cell. By the forces that set off that motion, the phonons' mean energy is 30 meV, and so the Huang–Rhys factor is 10. That makes the band 0.23 eV wide at half its height in the cold, and 0.31 eV at 300 K. The two states' parabolas cross 2.1 eV up, which is the classical barrier to capture without light. Any error in HSE06's gap passes into these energies.", "These further numbers aren't settled. By r²SCAN+rVV10's own states, at +3, +2, +1, 0 and −1, without the trapped one, (+2/+1) lies 0.07 eV below the conduction-band bottom, and (+1/0) lies 0.02 eV inside the conduction band. A carrier in a wide orbital is counted from its band edge there, and moves with it from r²SCAN to HSE06. The energy of so spread an electron depends on the cell. At its one k-point, the perfect crystal's lowest empty level lies 0.29 eV above the conduction-band bottom.", "At a charge of +2 the electron is loosely trapped. In our tests such ones came out up to 1.1 eV deeper than in HSE06, so that charge's energy and levels aren't settled. Whether a charge more negative than +2 is stable isn't known, since that turns on an energy that this method can't give.", "These numbers aren't settled, and are only for information. With the Fermi level at the valence-band top, the formation energy came out at −1.49 eV at a charge of +2, 0.96 eV or less at +1 and 3.50 eV or less at 0. A bound isn't a run's energy, but that of the next charge with a weakly bound carrier added. A localised carrier's energy is from an orbital of the distorted cell without it, and moves with its band edge from r²SCAN to HSE06. Counted from the valence-band top, the runs put the level (+3/+2) at 1.91 eV.", "With the Fermi level less than 1.13 eV above the valence-band top its energy is below zero, so it would form until it had pushed the Fermi level back."]}, "run_times": {"this_property": ["Our DFT code, r²SCAN single point (28 atoms, 12 k-points): 29 s on 4 vCPUs (Intel Xeon).", "Our DFT code, r²SCAN single point (28 atoms, 81 k-points): 12 s on 16 vCPUs (Intel Xeon).", "Our DFT code, r²SCAN single point with band energies (28 atoms, 12 k-points, bands at 45 k-points): 22 s on 16 vCPUs (Intel Xeon).", "Our DFT code, r²SCAN single point with band energies, 2 runs (28 atoms, bands at 4 k-points): 35 s (24 k-points) and 40 s (12 k-points) on 4 vCPUs (Intel Xeon).", "Our DFT code, HSE06 single point (28 atoms, 12 k-points): 2.6 min on 32 vCPUs (Intel Xeon).", "Our DFT code, r²SCAN DFPT Γ-point phonons, permittivity and Born charges with their ground state (28 atoms, 24 k-points, 160-point k-mesh for the field's response in a reduced basis): 34 min on 16 vCPUs (Intel Xeon).", "pydefect, finite-size charge corrections, 22 runs: 2 to 8 s each on 4 vCPUs (AMD EPYC), summing to 69 s.", "Its runs, timed or not, include those on the perfect crystal, and any on an element, but not those behind its hull of competing phases."]}}